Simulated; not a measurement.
{"formula": "Ba4Ta2O9", "space_group": "P6_3/m", "property": "electronic permittivity and Born charges", "method": {"name": "HSE06 perturbation theory, with the ions held, on the structure from r²SCAN", "program": "dft", "known_error": "In our tests of HSE06 on 19 crystals without moments, the electronic permittivity was typically 2% from the measured one, and at worst 35% too low."}, "notes": ["The indices and the reflectance, at normal incidence, hold well below the gap and above the vibrations, and the polarisability is by Clausius and Mossotti's relation. A single permittivity is a mean over directions, and the single index and the reflectance follow from the mean electronic permittivity. The principal indices are listed lowest first, and the birefringence is their spread.", "Tensors have x along a and y in the plane of a and b, and a Born tensor is that of the atom at its site's listed position, with a row for each direction of the field. An element's sites are numbered in the structure's order.", "The structure's stability wasn't tested in HSE06.", "The values leave out spin–orbit coupling.", "The remaining notes are on the crystal's structure and ground state.", "In a wide-gap oxide of Ti, V, Nb, Ta, Mo or W, the gap in r²SCAN is typically 0 to 15% below the measured edge of absorption, by our tests."], "structure": {"cell": {"a": 6.095, "c": 16.528}, "sites": [["Ba", "2a", 0, 0, 0.25], ["Ba", "2b", 0, 0, 0], ["Ba", "4f", "1/3", "2/3", 0.1336], ["Ta", "4f", "1/3", "2/3", 0.6596], ["O", "6h", 0.4738, 0.046, 0.25], ["O", "12i", 0.1089, 0.3562, 0.6084]], "relaxed_in": "r²SCAN", "starting_structure": "a calculated one from the Materials Project"}, "values": {"electronic_permittivity": 3.47, "refractive_index": 1.86, "principal_refractive_indices": [1.793, 1.896, 1.896], "birefringence": 0.103, "reflectance_below_the_gap": 0.091, "electronic_polarisability_Å3_per_formula_unit": 28.7, "electronic_permittivity_tensor": [[3.6, 0, 0], [0, 3.6, 0], [0, 0, 3.22]], "born_charges_e": [{"site": "Ba1", "mean": 2.61, "tensor": [[2.98, 0.01, 0], [-0.01, 2.98, 0], [0, 0, 1.87]]}, {"site": "Ba2", "mean": 3.16, "tensor": [[2.69, 0.15, 0], [-0.15, 2.69, 0], [0, 0, 4.12]]}, {"site": "Ba3", "mean": 2.72, "tensor": [[3.08, -0.1, 0], [0.1, 3.08, 0], [0, 0, 2.01]]}, {"site": "Ta", "mean": 5.04, "tensor": [[5.34, 0.07, 0], [-0.07, 5.34, 0], [0, 0, 4.44]]}, {"site": "O1", "mean": -2.4, "tensor": [[-1.8, -0.26, 0], [-0.24, -3.04, 0], [0, 0, -2.36]]}, {"site": "O2", "mean": -2.35, "tensor": [[-1.84, -0.46, -0.13], [-0.43, -3.24, -1.0], [-0.08, -1.03, -1.97]]}]}, "ground_state": {"method": "r²SCAN", "program": "dft", "energy_above_hull_meV_per_atom": 0, "magnetic_order": "none"}, "notes_on_the_results": {"notes": ["The remaining notes are on the crystal's structure and ground state.", "The crystal's relaxation began in space group P2_1/c with 60 atoms in the primitive cell, and ended within 0.03 Å of the higher symmetry of space group P6_3/m."]}, "run_times": {"this_property": ["HSE06 single point (30 atoms, 9 k-points): 16 s on 16 vCPUs (AMD EPYC).", "HSE06 DFPT permittivity and Born charges with their ground state (30 atoms, 9 k-points, further k-points of its own for the field's response): 73 s on 32 vCPUs (AMD EPYC).", "Together these used 43 vCPU-minutes."]}}